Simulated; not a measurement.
{"formula": "RbBeTiTe3", "space_group": "P2_1/m", "property": "plasma frequency and Fermi velocity", "method": {"name": "r²SCAN+rVV10", "program": "The DFT code and BoltzTraP2 26.3.1", "known_error": "In our tests on 28 metals, its plasma frequencies missed the measured ones by 13% in the median and were mostly too high, most of all in the magnets Fe and FeSn, at 1.7 and 2.6 times the measured."}, "notes": ["BoltzTraP2 interpolated the bands from 416 irreducible k-points. The sums over the Fermi surface are at 300 K, without spin–orbit coupling. The plasma frequency is Drude's, unscreened. All electrons are taken to have one mean free path λ, which isn't calculated. Correlations that make electrons heavier are left out.", "These are the figures of the magnetic order that is given, and can change much with that order.", "The remaining notes are on the crystal's structure and ground state.", "r²SCAN+rVV10 can give a metal moments that are too large, or that the real one lacks, and can choose the wrong order."], "caution": "Some of these results are doubtful; see the notes after them.", "structure": {"cell": {"a": 9.787, "b": 4.022, "c": 10.019, "beta": 113.42}, "sites": [["Rb", "2e", 0.1943, 0.25, 0.2372], ["Be", "2e", 0.0773, 0.25, 0.596], ["Ti", "2e", 0.6417, 0.25, 0.1229], ["Te", "2e", 0.1423, 0.25, 0.8563], ["Te", "2e", 0.5296, 0.25, 0.8255], ["Te", "2e", 0.8008, 0.25, 0.4556]], "relaxed_in": "r²SCAN+rVV10", "starting_structure": "a calculated one from the Alexandria database"}, "values": {"plasma_frequency_eV": 0.34, "rms_fermi_velocity_1e5_m_per_s": 1.2, "resistivity_times_mean_free_path_1e-16_ohm_m2": 603, "lowest_plasma_frequency_eV": 0.1, "highest_plasma_frequency_eV": 0.54, "resistivity_times_mean_free_path_along_best_axis_1e-16_ohm_m2": 285, "resistivity_times_mean_free_path_along_worst_axis_1e-16_ohm_m2": null, "spin_polarisation_of_current_percent": 100}, "ground_state": {"method": "r²SCAN+rVV10", "program": "dft", "energy_above_hull_meV_per_atom": 24, "magnetic_order": "ferromagnetic", "kind_of_order_is_decided_in_this_method": false}, "notes_on_the_results": {"notes": ["The plasma frequency is 0.54 eV along b, 0.22 at 13° from [101] and 0.10 at 12° from [10−1], with a root mean square of 0.34.", "The resistivity times λ is 285 × 10⁻¹⁶ Ω m² along b, 854 at 10° from [101] and 3400 at 9° from [10−1], with a harmonic mean of 603. A product of over 999 isn't given as a value, since it is only rough, and the k-mesh's noise can make it far too low.", "The mean plasma frequency is 0.34 eV for the majority spin and 0.00 eV for the minority spin, which add in squares. In these sums the two spins have 0.09 and 0.00 states per eV and atom. With one relaxation time, the current's spin polarisation is 100%, in favour of the majority spin.", "A plasma frequency under 0.2 eV may be mostly the k-mesh's noise.", "In this method it has few carriers, whose number rests on a slight overlap of the bands, so these figures are only rough.", "The remaining notes are on the crystal's structure and ground state.", "The magnetic order is undecided, since the lowest states are too close to rank with confidence.", "The ground state's bands, in r²SCAN+rVV10, touch or overlap only slightly, and that functional can close a real gap."]}, "run_times": {"this_property": ["r²SCAN+rVV10 single point with band energies, 5 runs (12 atoms, 280 k-points, spin-polarised): from 33 s (bands at 59 k-points) to 2.2 min (bands at 416 k-points) on 16 vCPUs (Intel Xeon), summing to 5.9 min.", "BoltzTraP2, band interpolation and Boltzmann transport, 3 runs (12 atoms, 7 bands): from 2 s (59 irreducible k-points) to 4 s (416 irreducible k-points) on 4 vCPUs (AMD EPYC), summing to 8 s.", "Together these used 94 vCPU-minutes."]}}